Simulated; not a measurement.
{"formula": "BaMnSbF", "space_group": "P4/nmm", "property": "quasiparticle band gap", "method": {"name": "G₀W₀ from r²SCAN, without phonons or spin–orbit coupling, but for the values that name the coupling", "program": "VASP 6.6.1", "known_error": "In our tests on 16 magnetic insulators of 3d metals, G₀W₀ from r²SCAN missed the measured gap, mostly an optical one, by 0.35 eV on average and by 1.1 at worst, and was usually too narrow."}, "notes": ["VASP gives the quasiparticle levels, in the ground state's magnetic order, and our own scripts extrapolate them in k-points and basis and interpolate them between k-points.", "The remaining notes are on the crystal's structure and ground state.", "r²SCAN+rVV10 can choose the wrong magnetic order, or give one to a crystal that really has none."], "caution": "Some of these results are doubtful; see the notes after them.", "structure": {"origin_choice": 2, "cell": {"a": 4.459, "c": 9.727}, "sites": [["Ba", "2c", 0.25, 0.25, 0.3535], ["Mn", "2a", 0.75, 0.25, 0], ["Sb", "2c", 0.25, 0.25, 0.8338], ["F", "2b", 0.75, 0.25, 0.5]], "relaxed_in": "r²SCAN+rVV10", "starting_structure": "a calculated one from the Materials Project"}, "values": {"band_gap_eV": 1.62, "gap_type": "direct, or nearly so", "valence_top_at": "Γ", "conduction_bottom_at": "Γ", "least_direct_gap_eV": 1.62, "numerical_error_eV": 0.1, "band_gap_with_spin_orbit_eV": 1.47, "band_gap_in_r²SCAN_eV": 1.09, "quasiparticle_weight_at_valence_top": 0.74, "quasiparticle_weight_at_conduction_bottom": 0.74}, "ground_state": {"method": "r²SCAN+rVV10", "program": "our DFT code", "energy_above_hull_meV_per_atom": 0, "band_gap_eV": 1.08, "band_gap_with_spin_orbit_eV": 0.98, "magnetic_order": "antiferromagnetic"}, "notes_on_the_results": {"notes": ["Other k-points, in another valley or along a flat band, lie so near an edge in energy that whether the gap is direct is too close to tell.", "In r²SCAN+rVV10 the conduction-band bottom lies elsewhere, at M.", "By their charge within the atoms' spheres, the states at the top are 33% Mn d and 14% Sb p, and those at the bottom 28% Mn d. At the bottom, most of the charge lies between the spheres. At the k-points that were calculated, the lowest empty level with 35% or more of its charge in d orbitals lies 0.19 eV above the bottom. It has 53% in them, with most on Mn. In r²SCAN a d level is the lowest. The bands are mixed, so counting d levels from another share moves G₀W₀'s margin, to 0.00 eV from 30%. In these runs r²SCAN's own gap is 1.09 eV, and these two states lie 1.13 eV apart in it. The electrons' permittivity ε∞, in the RPA on r²SCAN's orbitals, is 6.8 on the finest mesh, and 7.2 on the one before. The quasiparticles' weights Z are 0.74 at the top and 0.74 at the bottom.", "Convergence: meshes of 4, 16 and 32 k-points, with the screening and the empty bands cut off at 100 eV, put the two edge states 1.56 eV apart. Extrapolating the mesh changes that by 0.00 eV, and extrapolating the basis by +0.05 eV. These steps are numerical, and only their sum is G₀W₀'s gap. The basis's effect was found on a coarse mesh, with cutoffs of up to 400 eV, and carried to these states by a fit on their orbitals. The gap's numerical error is about ±0.10 eV, mostly from the basis.", "With spin–orbit coupling and the spins along c, the gap is 1.47 eV and the lowest empty d level lies 0.18 eV above the bottom. The shifts are those of like states in self-consistent r²SCAN+U, at the edges' k-points and others near them in energy. That run has a U of 4 eV, starts from the collinear filling of the d orbitals, and tries no other."]}, "run_times": {"this_property": ["Our DFT code, r²SCAN+rVV10 single point with band energies (8 atoms, 196 k-points, bands at 5 k-points, spin-polarised): 17 s on 4 vCPUs (AMD EPYC)."]}}